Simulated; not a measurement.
{"formula": "Fe3Si", "space_group": "Fm-3m", "property": "sound speeds, the Debye temperature, and rough estimates of the thermal conductivity", "method": {"name": "Christoffel's equation for sound, starting from the crystal as relaxed in LAK", "program": "VASP 6.6.1", "in_general": "The elastic constants, from strained cells in the ground state's own method, give the speeds and the Debye temperature. Cahill's model gives the conductivity of a glass, and Slack's formula a rough one for the crystal, with no scattering calculated and the anharmonicity guessed from Poisson's ratio. In our test on 51 measured crystals, with r²SCAN's elastic constants, Slack's was typically off by a factor of 2.6, either way. The ground state's own program gives the stresses. Our own scripts fit the elastic constants to them, and apply the published formulas."}, "caution": "Some of these results are doubtful; see the notes after them.", "values": {"longitudinal_sound_speed_of_a_polycrystal_in_km/s": null, "shear_sound_speed_of_a_polycrystal_in_km/s": null, "Debye_mean_of_the_sound_speeds_in_km/s": null, "highest_sound_speed_in_any_direction_in_km/s": null, "lowest_sound_speed_in_any_direction_in_km/s": null, "acoustic_impedance_of_a_polycrystal_in_MRayl": null, "Debye_temperature_from_the_elastic_constants_in_K": null, "least_lattice_thermal_conductivity_at_300_K_by_Cahill's_model_in_W/(m_K)": null, "lattice_thermal_conductivity_at_300_K_by_Slack's_formula_in_W/(m_K)": null}, "structure": {"cell": {"a": 5.761}, "sites": [["Fe", "4a", 0, 0, 0], ["Fe", "8c", 0.25, 0.25, 0.25], ["Si", "4b", 0.5, 0.5, 0.5]], "relaxed_in": "LAK", "starting_structure": "a measured one from the Crystallography Open Database"}, "notes_on_the_results": {"notes": ["Sound, from the elastic constants by VASP's LAK: not settled. A strained cell lies 2.1 meV per atom lower than it would if its stress were linear in the strain, so the stresses give no reliable elastic constants. That can happen where a strain lets an open shell's orbitals or spins settle into another state, or where the crystal is near an instability."]}, "run_times": {"this_calculation": ["The learned potential PET-OMat, finite-difference Hessian to precondition DFT's relaxation, 3 runs (4 atoms): 1 to 8 s each on 4 vCPUs (AMD EPYC), summing to 16 s.", "VASP, LAK relaxation in a fixed cell for the elastic constants, 2 runs (4 atoms, 18×18×18 k-mesh, spin-polarised): 16 min (3 steps) and 17 min (2 steps) on 32 vCPUs.", "VASP, LAK relaxation in a fixed cell for the elastic constants (4 atoms, 18×18×18 k-mesh, spin-polarised, 1 step): 4.0 min on 16 vCPUs (Intel Xeon).", "Together these used 18 vCPU-hours."]}}